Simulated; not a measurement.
{"property": "core-level binding energies and their shifts (XPS)", "surface": "hydroxylated β-Ga₂O₃(010), with 5.8 terminal OH and 5.8 bridging OH per nm²", "species": "What this step leaves on the surface.", "step": "First ligand exchange, on hydroxylated β-Ga₂O₃(010), with 5.8 terminal OH and 5.8 bridging OH per nm²: ZrCl₄ binds at O–H and loses Cl as HCl", "equation": "O–H* + ZrCl₄ → O–ZrCl₃* + HCl", "notation": "A star marks what is bound to the surface.", "molecules": ["ZrCl₄, zirconium tetrachloride", "HCl, hydrogen chloride"], "structure_from": "r²SCAN+rVV10 in our DFT code relaxed it, after a search with a learned potential. In that functional the step's energy is -2.01 eV, where a negative one is downhill. That doesn't show that the step occurs, and the product may have lower forms.", "series": ["Core levels after a step on several surfaces: ZrCl₄ binds at X–H and loses Cl as HCl, changing the surface", "Core levels after a step on hydroxylated β-Ga₂O₃(010), with 5.8 terminal OH and 5.8 bridging OH per nm²: MCl₄ binds at O–H and loses Cl as HCl, changing the central atom M", "Core levels after a step on hydroxylated β-Ga₂O₃(010), with 5.8 terminal OH and 5.8 bridging OH per nm²: ZrL₄ binds at O–H and loses L as HL, changing the ligand L"], "slab": "The slab was cut from the bulk crystal, with 6 planes, of which the lowest 2 are held. Water was split on it, at places that were sought with the learned potential PET-MAD and ranked in r²SCAN+rVV10. Its back has the same ending, which is held too. Here its cell has 88 O, 48 Ga, 31 H, Zr and 3 Cl in all, on 1.37 nm², which makes 0.73 of the added species per nm². The clean face is metastable, as a rearranged form of a slab of 168 atoms lies about 0.9 eV lower in r²SCAN+rVV10.", "definition": "A binding energy is the energy that takes one electron out of that atom's core shell, with the other electrons relaxed and the nuclei held, as in the main line of an X-ray photoelectron spectrum (XPS). It counts from the clean face's vacuum level, with the substrate's own lines held where they are on the clean face, as spectra are aligned in practice. A measured spectrum counts from the sample's Fermi level, and so lies several eV lower, so it's the distances between the lines here, the substrate's included, that compare with one. A shift is this line less the other, so that a positive one is a higher binding energy. Its initial-state part is the change in the depth of the shell's Kohn–Sham level without a hole, and its final-state part is the rest, which is negative where the hole is better screened. Satellites, multiplets and vibrations are left out.", "method": "Plane-wave PAW DFT in VASP 6.6.1, in r²SCAN, HSE06 and PBEsol, all on that one structure, with a cutoff of 450 eV, real-space projectors, Gaussian smearing of 0.05 eV, the Γ point, and the Coulomb kernel cut off across the vacuum. The PAW files are O, Ga_d, H, Zr_sv and Cl_GW. Each energy is the difference of two self-consistent total energies, with and without the hole (ΔSCF). The hole is spherical and has no spin, and the rest of the core is frozen. The runs have no spin. The electron leaves the slab. Our own classical correction turns the thin slab, with a hole in every cell, into a thick solid with one hole. It treats the hole as a charge in a layered dielectric (after Komsa and Pasquarello, Phys. Rev. Lett. 110, 095505, 2013), whose permittivity is the slab's own answer to a field in r²SCAN. With a hole the bands' fillings are held, with few or no empty bands, so VASP's warnings of too few bands and of their order are expected. The energy is minimised until a step gains under 3 meV, or for at most 16 steps (twice, if those still gain over 30), in PBEsol from the ground state's orbitals, and then in each other functional from the last one's. That aims at the state which grows out of the ground state, though where the hole pulls an empty level down, electrons can drift into it. Charges are Bader's, from critic2, and count the hole's own. They're only a rough guide to a shift, since a hole makes its atom's basin swell, and the border between two atoms of one element moves easily. So a species' gain of Bader electrons overstates what the hole draws from the slab, most of all where its atom is bonded to the surface. A bond here is a distance within about 0.4 Å of the sum of two covalent radii.", "scale": "The calculation gives only differences, so each functional is made to match one measured line of each element, which no shift depends on: Zr 3d5/2 at 178.8 eV from the Fermi level in zirconium (as given by the X-Ray Data Booklet), with HSE06 made to match r²SCAN on ZrCl4 gas instead; Cl 2p3/2 at 207.39 eV in HCl gas (as given by Beach, 1985); O 1s at 539.9 eV in H2O gas (as given by Ozaki et al., 2016); Ga 2p3/2 at 1116.4 eV from the Fermi level in gallium (as given by the X-Ray Data Booklet), with HSE06 made to match r²SCAN on GaMe3 gas instead. ", "known_errors": "Our lab check was on OH, water and small molecules on oxides, half of them on TiO₂. r²SCAN missed 14 measured shifts between two lines of one element in one sample by 0.30 eV on average, or 11% of their mean size (HSE06 by 0.31 eV and PBEsol by 0.29 eV), and by 1.1 at most, and had the right sign in 14 of the 14 of 0.2 eV or more. It missed 4 distances between lines of unlike elements by 0.34 eV on average, or 0.16% (HSE06 by 0.26 eV and PBEsol by 0.53 eV), and by 0.5 at most. That met our own marks. It had no case like this one, with such a species on this sort of substrate, so these values' errors may be larger. A transition metal's own line in a compound is less sure: r²SCAN missed 6 measured shifts of Ti, Cr, Fe and Co between gases by 0.45 eV on average, or 18% (HSE06 by 0.30 eV). The scale of Zr and Ga is set in a metallic crystal, and carries over to other materials less well. On such scales r²SCAN's binding energies of gases were off from measurements by -0.1 to +0.1 eV for Sn, -1.2 to -0.3 eV for Ti, -1.1 to -0.3 eV for Cr, +0.3 to +0.4 eV for Fe and +0.2 to +0.9 eV for Co (at most 0.3%), and no other element was tested. A distance between such a line and another element's has that error too, and shifts between like compounds should be surer. On the molecules by which we chose the PAW files, r²SCAN's shifts differed on average from those of all-electron PySCF, whose whole core relaxes, by 0.05 eV for Zr (2%; 4 molecules; 0.05 eV in the final-state part alone), 0.09 eV for Cl (3%; 7 molecules; 0.03 eV in the final-state part alone), 0.03 eV for O (2%; 8 molecules; 0.05 eV in the final-state part alone) and 0.04 eV for Ga (2%; 4 molecules; 0.29 eV in the final-state part alone). In tests on a few insulators and semiconductors, a line moved by 0.03 eV on average and 0.16 at most with the holes twice as far apart, at the same coverage (21 holes, in PBEsol); by 0.03 eV on average and 0.10 at most with a thicker slab (9 holes, in PBEsol); by 0.01 eV on average and 0.08 at most with a finer k-mesh (15 holes, in PBEsol); by 0.03 eV on average and 0.13 at most with a cutoff of 600 eV and exact projectors (9 holes, in r²SCAN). Between our thin slabs of one compound, the distance of the substrate's own lines from each other varies by up to about 0.4 eV (0.7 in SrTiO₃). No shift of a surface species from a free molecule was checked against measurements, and such a one also has the error of the face's vacuum level. The lines are for this coverage, and include the field of the species in the other cells. In three PBEsol tests outside metals, a quarter of the coverage moved a line by 0.14 to 0.37 eV, or 14 to 27% of the species' change to the vacuum level. A line also depends on its structure: bonds 0.02 Å shorter moved one molecule's Hf 4f by 0.22 eV.", "doubts_on_the_structure": ["Each line's atom is described by its bonds in the structure that was used."], "substrate": {"about": "Its own lines are of a hole on one atom near the clean slab's middle, which is only 6 Å under its outermost atoms, moved by their initial-state shifts to the mean of that element's atoms there.", "binding_energy_eV": {"Ga 2p3/2": {"r²SCAN": 1122.49, "HSE06": 1122.66, "PBEsol": 1122.23}, "O 1s": {"r²SCAN": 535.74, "HSE06": 535.76, "PBEsol": 535.77}}, "standard_deviation_of_those_atoms'_levels_in_r²SCAN_eV": {"Ga": 0.1, "O": 0.19}, "electronic_permittivity_in_the_slab's_middle_in_r²SCAN": 3.7, "change_of_the_vacuum_level_from_the_clean_face's_in_r²SCAN_eV": 0.84}, "lines": [{"line": "Zr 3d5/2", "atom": "Zr1", "which_is": "Zr in Cl3Zr, bonded to 3 Cl, and to 3 O of the surface", "atoms_like_it_with_itself": 1, "bond_lengths_ang": {"Cl": [2.39, 2.42, 2.53], "surface O": [2.06, 2.15, 2.21]}, "height_over_the_clean_face's_outermost_heavy_atom_ang": 0.3, "binding_energy_eV": {"r²SCAN": 187.46, "HSE06": 187.54, "PBEsol": 186.98}, "shifts": [{"from": "free ZrCl4's Zr bonded to 4 Cl", "eV": {"r²SCAN": -1.89, "HSE06": -1.81, "PBEsol": -1.98}, "initial-state_part_in_r²SCAN_eV": -0.87, "final-state_part_in_r²SCAN_eV": -1.02}], "in_r²SCAN": {"bader_charge_without_and_with_the_hole_e": [2.56, 2.53], "species'_gain_of_bader_electrons_with_the_hole": 0.46, "correction_for_the_hole's_images_already_included_eV": 2.63}}, {"line": "Cl 2p3/2", "atom": "Cl2", "which_is": "Cl in Cl3Zr, bonded to Zr", "atoms_like_it_with_itself": 2, "bond_lengths_ang": {"Zr": [2.42]}, "height_over_the_clean_face's_outermost_heavy_atom_ang": 1.2, "binding_energy_eV": {"r²SCAN": 203.28, "HSE06": 203.32, "PBEsol": 203.27}, "shifts": [{"from": "free ZrCl4's Cl bonded to Zr", "eV": {"r²SCAN": -2.72, "HSE06": -2.71, "PBEsol": -2.74}, "initial-state_part_in_r²SCAN_eV": -1.71, "final-state_part_in_r²SCAN_eV": -1.01}], "in_r²SCAN": {"bader_charge_without_and_with_the_hole_e": [-0.66, 0.06], "species'_gain_of_bader_electrons_with_the_hole": 0.2, "range_of_the_like_atoms'_initial-state_shifts_from_this_one_eV": [0.0, 0.13], "correction_for_the_hole's_images_already_included_eV": 2.68}}, {"line": "Cl 2p3/2", "atom": "Cl3", "which_is": "Cl in Cl3Zr, bonded to Zr", "atoms_like_it_with_itself": 1, "bond_lengths_ang": {"Zr": [2.53]}, "hydrogen_bonds": ["accepted from O, 2.22 Å from the H"], "height_over_the_clean_face's_outermost_heavy_atom_ang": 0.3, "binding_energy_eV": {"r²SCAN": 203.88, "HSE06": 203.92, "PBEsol": 203.84}, "shifts": [{"from": "free ZrCl4's Cl bonded to Zr", "eV": {"r²SCAN": -2.12, "HSE06": -2.11, "PBEsol": -2.17}, "initial-state_part_in_r²SCAN_eV": -1.0, "final-state_part_in_r²SCAN_eV": -1.12}], "in_r²SCAN": {"bader_charge_without_and_with_the_hole_e": [-0.68, 0.02], "species'_gain_of_bader_electrons_with_the_hole": 0.22, "correction_for_the_hole's_images_already_included_eV": 2.59}}, {"line": "O 1s", "atom": "O4", "which_is": "surface O bonded to H and Ga, and to Zr of the species", "atoms_like_it_with_itself": 2, "bond_lengths_ang": {"H": [0.96], "Ga": [1.92], "species Zr": [2.15]}, "height_over_the_clean_face's_outermost_heavy_atom_ang": -0.2, "binding_energy_eV": {"r²SCAN": 537.23, "HSE06": 537.27, "PBEsol": 537.17}, "shifts": [{"from": "the substrate's own line", "eV": {"r²SCAN": 1.49, "HSE06": 1.51, "PBEsol": 1.4}, "initial-state_part_in_r²SCAN_eV": 0.7, "final-state_part_in_r²SCAN_eV": 0.79}], "in_r²SCAN": {"bader_charge_without_and_with_the_hole_e": [-1.27, -0.86], "correction_for_the_hole's_images_already_included_eV": 2.54}}, {"line": "O 1s", "atom": "O5", "which_is": "surface O bonded to 2 Ga, and to Zr of the species", "atoms_like_it_with_itself": 1, "bond_lengths_ang": {"Ga": [1.85, 1.94], "species Zr": [2.06]}, "height_over_the_clean_face's_outermost_heavy_atom_ang": -1.7, "binding_energy_eV": {"r²SCAN": 535.82, "HSE06": 535.84, "PBEsol": 535.85}, "shifts": [{"from": "the substrate's own line", "eV": {"r²SCAN": 0.08, "HSE06": 0.09, "PBEsol": 0.08}, "initial-state_part_in_r²SCAN_eV": 0.17, "final-state_part_in_r²SCAN_eV": -0.09}], "in_r²SCAN": {"bader_charge_without_and_with_the_hole_e": [-1.29, -0.78], "correction_for_the_hole's_images_already_included_eV": 2.43}}], "agreement_of_the_functionals": {"shifts_whose_sign_they_agree_on": 4, "shifts_whose_sign_they_disagree_on": 0, "other_shifts_within_0.1_eV_of_zero_in_one_or_more": 1, "their_mean_span": "0.08 eV, or 5% of the shifts' mean size"}, "clean_face's_top_atoms'_binding_energies_in_r²SCAN_eV": ["O bonded to H and Ga, 0.2 Å deep: 536.30", "O bonded to H and Ga, 0.6 Å deep: 536.90", "O bonded to H and 2 Ga, 1.7 Å deep: 536.92", "O bonded to 3 Ga, 1.9 Å deep: 535.66", "O bonded to 4 Ga, 3.3 Å deep: 535.92"], "structure": {"about": "In Å, with z along the outward normal. The atoms with lines are numbered, and the rest of the species and the slab's nearest atoms follow.", "cell_ang": [[11.595, 0.0, 0.0], [-2.913, 11.854, 0.0], [0.0, 0.0, 24.0]], "atoms": ["Zr1 0.00 0.00 0.00", "Cl2 1.82 1.35 0.87", "Cl3 1.67 -1.90 0.01", "O4 -0.82 1.92 -0.53", "O5 0.17 0.22 -2.04", "Cl -1.28 -0.15 2.02", "H -0.75 2.65 0.09", "Ga 0.28 -0.82 -3.57", "Ga -0.02 2.14 -2.26", "O -1.40 -1.59 -0.63", "H 0.62 -3.37 -1.30", "Ga 3.32 -1.74 -2.11", "H -1.76 -2.09 0.11", "O 1.47 2.22 -3.58", "O 0.26 3.99 -2.18", "O -1.20 2.12 -3.70", "O 3.04 0.19 -2.05", "H 4.53 -1.62 0.02", "H 3.54 0.69 -1.35", "O -1.33 -1.68 -3.71", "H 4.31 2.49 -0.22", "O 1.82 -1.81 -3.55", "O -2.85 0.16 -2.08", "O 3.01 -3.61 -2.15", "O 0.25 0.17 -5.13", "O 0.24 -3.72 -2.12", "Ga -2.43 -1.74 -2.24", "O 4.80 -1.66 -0.90", "O 4.70 1.76 -0.71", "O -2.83 4.13 -2.02"]}, "run_times": ["the ground state of a slab in VASP, in PBEsol and then r²SCAN and then HSE06, with its answer to a field (171 atoms): 3,682 s on 16 vCPUs (Intel Xeon).", "a core hole of a slab in VASP, in PBEsol and then r²SCAN and then HSE06, 5 runs (171 atoms): 1,851 to 2,876 s each on 16 vCPUs (AMD EPYC, Intel Xeon)."]}